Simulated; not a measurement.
{"material": "amorphous Sn₂₉Al₂₇Si₂₃In₂₁ oxide", "family": "amorphous oxide semiconductors", "design": {"base": "In", "second": "Al", "second_percent": 27, "third": "Si", "third_percent": 23, "fourth": "Sn", "fourth_percent": 29}, "nominal_atomic_percent": {"Al": 9.78, "In": 7.61, "O": 63.77, "Si": 8.33, "Sn": 10.51}, "method": "One cell of this glass, which learned potentials quenched from the melt and DFT then relaxed. One cell's values scatter about the glass's. Springs kept the hot anions from pairing. So fast a quench leaves more disorder than a real glass has, and the composition may really crystallise or unmix. VASP then calculated the cells in r²SCAN+rVV10 at one k-point, without spin. A cell counts as relaxed if no force is over 0.15 eV/Å. A learned potential proposes how the ions follow a strain or a field, and directions in which it slides are pinned. That can leave one cell's modulus a fifth too high. The moduli are Voigt's averages, an upper bound. Neighbours are counted within 1.32 times the cation's usual distance to its three nearest anions, and their means are over the cations. The mean bond length averages each kind of bond's median. The formation energy is from the elements' crystals and molecules, whose runs had their own cutoff and k-meshes, with no correction. The electrons' responses are plain r²SCAN's. The spectrum is of independent electrons on a finer mesh, with the empty bands raised by HSE06's shift. Tauc's line is fitted where α is 30,000 to 200,000 per cm, and no gap is given where it ends well below the cells' lowest transitions. The index is at 633 nm, from ε∞ in a finite field, with that spectrum's dispersion.", "check_against_measurements": {"summary": "Against measurements on dense films and bulk glasses of oxides and oxynitrides, this method's mean error, and its root-mean-square error in a change, were: density 1% low and 5% (45 cases); Young's modulus 18% low and 21% (29 cases); index 1% high and 3% (34 cases); dielectric constant κ 3% low and 37% (76 cases); Tauc gap 13% low and 23% (31 cases, and 1 with no value). Over amorphous materials of all sorts, they were 1% high and 2% for 50 bond lengths, and 1% high and 13% for 53 coordination numbers. No formation energy or thermal conductivity was compared.", "properties": {"density": {"bar": "met", "least_change_taken_as_resolved": "12%"}, "Young's modulus": {"bar": "missed, with an error in a change of 21% (23% among films), against a bar of 11% and 64% for predicting no change", "least_change_taken_as_resolved": "26%"}, "refractive index": {"bar": "missed, with an error in a change of 4.1% among films, against a bar of 3.5% and 19% for predicting no change", "least_change_taken_as_resolved": "7%"}, "dielectric constant κ": {"bar": "missed, with an error in a change of 37% (45% among films), against a bar of 15% and 90% for predicting no change", "least_change_taken_as_resolved": "57%"}, "mean bond length": {"bar": "missed, with an error in a change of 2.7% among films, against a bar of 2% and 22% for predicting no change", "least_change_taken_as_resolved": "4%"}, "mean coordination number": {"bar": "missed, with an error in a change of 13% (15% among films), against a bar of 10% and 69% for predicting no change", "least_change_taken_as_resolved": "17%"}}}, "atoms_in_the_cell": {"Al": 9, "In": 7, "O": 64, "Si": 9, "Sn": 11}, "density_g_per_cm3": 4.75, "youngs_modulus_gpa": 98.468, "mean_coordination": 4.889, "mean_bond_length_angstrom": 1.928, "formation_energy_ev_per_atom": -2.373, "static_dielectric_constant": 9.642, "refractive_index": 1.827, "tauc_gap_ev": 3.295, "bulk_modulus_gpa": 81.785, "shear_modulus_gpa": 37.891, "electronic_dielectric_constant": 3.237, "hse06_gap_between_levels_at_gamma_ev": 2.865, "failures": [], "structure_from_the_learned_potential": {"cubic_cell_side_angstrom": 10.855, "positions_angstrom": {"Al": [[0.428, 6.081, 5.055], [0.677, 7.411, 7.741], [10.077, 6.373, 2.326], [7.766, 4.636, 4.408], [2.573, 2.776, 9.85], [3.845, 10.217, 2.65], [9.866, 9.854, 9.183], [10.307, 9.56, 6.189], [10.393, 7.287, 10.546]], "In": [[6.413, 1.84, 3.718], [0.687, 8.96, 2.898], [1.093, 0.793, 0.375], [2.612, 4.793, 6.926], [8.326, 1.062, 0.079], [4.625, 8.581, 8.104], [1.245, 1.18, 7.188]], "O": [[1.674, 2.826, 3.366], [3.713, 8.517, 5.878], [4.645, 4.16, 6.842], [0.08, 8.315, 9.101], [2.12, 10.82, 5.715], [7.336, 2.228, 1.567], [8.707, 5.29, 3.068], [6.393, 4.068, 3.371], [6.296, 1.369, 8.802], [10.543, 6.341, 6.661], [7.008, 8.711, 4.74], [1.551, 1.543, 9.158], [5.427, 10.702, 3.346], [10.44, 1.652, 5.513], [1.422, 2.991, 0.369], [10.23, 5.702, 9.176], [10.682, 7.824, 1.41], [8.955, 8.457, 10.366], [4.169, 2.317, 4.091], [4.66, 10.31, 9.669], [6.45, 7.921, 10.38], [6.378, 7.758, 7.158], [6.555, 10.179, 7.031], [8.192, 10.644, 9.055], [6.095, 1.767, 5.75], [4.77, 6.34, 8.478], [9.997, 2.703, 2.781], [7.341, 10.197, 0.874], [4.405, 5.431, 0.071], [3.678, 8.008, 10.037], [2.998, 0.856, 2.239], [7.664, 8.025, 1.955], [5.184, 6.194, 5.016], [0.968, 8.528, 6.327], [4.127, 2.055, 10.164], [2.763, 8.936, 3.411], [9.43, 5.795, 0.681], [9.672, 3.468, 7.269], [10.746, 7.137, 3.814], [2.193, 6.604, 7.942], [2.213, 9.97, 0.182], [0.304, 0.089, 2.241], [2.197, 6.04, 5.188], [8.1, 0.432, 3.538], [7.209, 5.31, 8.48], [1.188, 6.2, 10.767], [3.984, 6.478, 2.554], [8.824, 8.768, 6.691], [3.96, 1.072, 7.685], [10.332, 9.889, 4.483], [0.023, 4.433, 4.685], [7.765, 5.479, 5.971], [8.302, 3.041, 4.92], [6.696, 5.048, 0.851], [0.377, 4.882, 2.136], [8.331, 1.299, 6.956], [9.329, 3.182, 10.846], [4.521, 9.383, 1.289], [10.589, 10.551, 7.621], [2.778, 9.471, 7.962], [2.51, 4.308, 9.042], [2.322, 2.833, 6.354], [10.147, 0.169, 10.506], [3.808, 3.378, 1.816]], "Si": [[7.623, 8.632, 0.409], [2.427, 9.409, 6.405], [7.323, 0.488, 7.879], [3.129, 2.343, 2.852], [4.713, 1.021, 9.106], [9.141, 2.429, 6.157], [7.262, 8.86, 6.307], [0.344, 3.724, 3.284], [3.689, 9.455, 10.786]], "Sn": [[5.886, 5.762, 6.797], [2.912, 6.168, 9.791], [0.091, 4.469, 10.847], [4.275, 2.262, 6.119], [10.059, 0.861, 3.676], [7.073, 9.64, 2.989], [9.085, 5.29, 7.613], [6.114, 6.025, 10.03], [8.286, 4.003, 1.52], [3.631, 7.218, 4.34], [5.0, 4.898, 2.053]]}}, "structure_relaxed_by_dft": {"cubic_cell_side_angstrom": 10.826, "positions_angstrom": {"Al": [[0.432, 6.089, 5.046], [0.732, 7.44, 7.699], [10.033, 6.372, 2.323], [7.734, 4.639, 4.394], [2.563, 2.771, 9.839], [3.818, 10.205, 2.647], [9.835, 9.813, 9.152], [10.274, 9.527, 6.153], [10.365, 7.252, 10.505]], "In": [[6.382, 1.839, 3.71], [0.694, 8.949, 2.868], [1.092, 0.776, 0.368], [2.615, 4.775, 6.893], [8.307, 1.06, 0.076], [4.63, 8.556, 8.088], [1.236, 1.175, 7.173]], "O": [[1.643, 2.806, 3.368], [3.752, 8.518, 5.856], [4.643, 4.115, 6.819], [0.089, 8.29, 9.066], [2.196, 0.016, 5.693], [7.291, 2.217, 1.567], [8.681, 5.288, 3.066], [6.359, 4.071, 3.371], [6.282, 1.371, 8.793], [10.538, 6.354, 6.661], [6.939, 8.683, 4.703], [1.536, 1.538, 9.145], [5.389, 10.694, 3.353], [10.41, 1.659, 5.485], [1.418, 2.982, 0.386], [10.189, 5.665, 9.173], [10.641, 7.819, 1.392], [8.927, 8.415, 10.313], [4.148, 2.33, 4.078], [4.648, 10.274, 9.661], [6.424, 7.892, 10.323], [6.367, 7.707, 7.134], [6.504, 10.127, 7.023], [8.166, 10.594, 9.017], [6.054, 1.692, 5.739], [4.764, 6.308, 8.454], [9.939, 2.726, 2.781], [7.321, 10.168, 0.861], [4.397, 5.401, 0.073], [3.675, 7.978, 10.017], [2.991, 0.872, 2.215], [7.626, 7.987, 1.939], [5.169, 6.159, 5.014], [0.997, 8.531, 6.266], [4.104, 2.04, 10.169], [2.757, 8.921, 3.404], [9.402, 5.774, 0.687], [9.636, 3.456, 7.261], [10.707, 7.135, 3.805], [2.214, 6.588, 7.913], [2.223, 9.915, 0.249], [0.303, 0.119, 2.228], [2.204, 6.039, 5.162], [8.065, 0.414, 3.52], [7.208, 5.262, 8.474], [1.188, 6.181, 10.734], [4.035, 6.517, 2.536], [8.788, 8.74, 6.636], [3.943, 1.064, 7.686], [10.328, 9.882, 4.459], [0.02, 4.438, 4.7], [7.761, 5.479, 5.956], [8.243, 3.039, 4.914], [6.696, 5.038, 0.854], [0.383, 4.888, 2.143], [8.301, 1.277, 6.922], [9.301, 3.152, 10.821], [4.548, 9.35, 1.316], [10.565, 10.511, 7.586], [2.761, 9.429, 7.941], [2.512, 4.287, 9.006], [2.299, 2.822, 6.336], [10.117, 0.146, 10.481], [3.757, 3.418, 1.818]], "Si": [[7.598, 8.598, 0.392], [2.458, 9.411, 6.367], [7.288, 0.478, 7.851], [3.103, 2.355, 2.842], [4.702, 1.016, 9.103], [9.105, 2.421, 6.139], [7.219, 8.82, 6.271], [0.332, 3.731, 3.292], [3.703, 9.409, 10.787]], "Sn": [[5.879, 5.715, 6.788], [2.911, 6.141, 9.766], [0.088, 4.45, 0.002], [4.242, 2.222, 6.096], [10.011, 0.868, 3.651], [7.011, 9.613, 2.955], [9.071, 5.288, 7.595], [6.107, 5.99, 10.003], [8.269, 3.977, 1.533], [3.644, 7.21, 4.327], [4.99, 4.899, 2.044]]}}, "run_times": ["melt and quench on the learned potential PET-MAD-S 1.6 (with VASP's single points, to correct its pressure), 6 runs (99 to 102 atoms): 2,311 to 9,537 s each on 16 vCPUs (AMD EPYC, Intel Xeon).", "r²SCAN+rVV10 relaxation in VASP, 6 runs (99 to 102 atoms): 441 to 2,252 s each on 16 vCPUs (AMD EPYC, Intel Xeon).", "r²SCAN response to a field in VASP, 4 runs (100 to 102 atoms): 891 to 2,800 s each on 16 vCPUs (AMD EPYC, Intel Xeon).", "r²SCAN+rVV10 force constants in VASP, 4 runs (100 to 102 atoms): 755 to 1,185 s each on 16 vCPUs (AMD EPYC).", "r²SCAN+rVV10 elastic constants in VASP, 6 runs (99 to 102 atoms): 932 to 1,824 s each on 16 vCPUs (AMD EPYC, Intel Xeon).", "HSE06 levels in VASP, 4 runs (100 to 102 atoms): 229 to 242 s each on 16 vCPUs (AMD EPYC).", "r²SCAN optical spectrum in VASP, 4 runs (100 to 102 atoms): 1,408 to 1,828 s each on 16 vCPUs (AMD EPYC)."]}